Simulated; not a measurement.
{"fragment": "cyclo[CCCH(O)CHCHCH]", "formula": "C6H4O", "face": "Mo(110)", "about": "Part of a network of reactions for the thermal atomic layer deposition of Mo on itself. The slab was cut from the crystal at rev-vdW-DF2's lattice (a = 3.149 Å), and is 6.7 Å thick, with its lowest 50% of atoms held. In rev-vdW-DF2's tests of this slab with Cl, CO and an adatom, a finer k-mesh than the energies' moved an energy of adsorption by up to 0.03 eV (1.5%), a wider cell (where the site was the same) by 0.02 eV (0.8%), and more held layers by 0.02 eV (0.9%), where the percentages are of those energies' mean size. ", "method": "Plane-wave PAW DFT. rev-vdW-DF2 made the structures and vibrations, from starts that learned potentials proposed, and r²SCAN+rVV10, optB88-vdW and RPBE are single points on those structures. optB88-vdW is close kin to rev-vdW-DF2, so their agreement shows little, and RPBE has no dispersion, so it binds large fragments too weakly. A star marks what is adsorbed. Each fragment is alone in its cell on a clean face, where a film that grows is crowded and rough. Energies are electronic, with no zero-point energy unless they say so. The slab is Mo64, with its lowest 32 atoms held, in a cell of 1.12 nm² by 22.5 Å, with a dipole correction. Its k-mesh is 2×2 shifted for structures and 3×3 for energies, which are extrapolated from a Gaussian smearing of 0.2 eV. Each energy had a search for lower electronic states. rev-vdW-DF2's also tested for a magnet, and the other methods have spin only where it found one. Free molecules and solids were relaxed in rev-vdW-DF2 too, in cells and meshes of their own, and each method has one cutoff for them and the slab. Atoms count as bonded within 1.22 times the sum of their covalent radii plus 0.1 Å, and hollows of different stacking aren't told apart. Wavenumbers are with the slab held still, so by the reduced mass the stretch of a bond to one of its atoms is too low, by up to about half where that atom is much the lighter.", "search": "The learned potential PET-MAD relaxed 112 starts, which were made by docking it at random sites. It then tried 96 changes to the lowest. Another learned potential relaxed 144 more starts. DFT relaxed 4 of the proposed structures.", "known_errors": ["Against 9 binding energies of H, O and small molecules on Ru, Rh and Ir, derived from measurements, the mean absolute error was 0.33 eV (29% of the mean size) in rev-vdW-DF2, 0.49 (43%) in r²SCAN+rVV10, 0.33 (29%) in optB88-vdW and 0.29 (25%) in RPBE. In rev-vdW-DF2, all of them were too strong. RPBE's error is mostly that of NH₃ and two alkanes, which it binds too weakly or not at all. In rev-vdW-DF2, 7 differences between them of over 0.2 eV (0.61 on average) were 25% off, and 100% had the right sign. So rev-vdW-DF2 missed our pass mark (0.2 eV and 25%, with differences under 50% off and 85% right in sign). Trends between faces are barely tested. No measured case had a halogen, a precursor or a large ligand, or was on Mo or a compound.", "A random 75 early fragments were searched again, about three times as hard and from another seed. In rev-vdW-DF2 that found a state over 0.1 eV lower (3% of a mean formation energy) in 6 of them, by at most 0.8 eV. The larger ones among them had had about 50 to 65 starts on PET-MAD, where later ones have 112."], "first_starts_that_became_something_else_on_PET-MAD": {"cyclo[C(O)CCCHCHCH]* + H*": 23, "cyclo[CCCHCHCHCH]* + O*": 10, "CHCHCHCCCO* + H*": 5, "cyclo[CCCCHCHCH]* + H* + O*": 3, "others": 5}, "formation_energy_eV": {"reaction": "H2O(g) + 6 CH4(g) → cyclo[CCCH(O)CHCHCH]* + 11 H2(g)", "rev-vdW-DF2": 4.88, "r²SCAN+rVV10": 5.56, "optB88-vdW": 4.97, "RPBE": 7.43, "range": "2.55 eV, 45% of their mean size (0.68 eV without RPBE)", "signs": "agree"}, "in_rev-vdW-DF2": {"bonded": "O to 2 Mo; C to 1 Mo (×3); C to 3 Mo (×2); C to 2 Mo", "bonds_to_the_slab_Å": {"O1–Mo(s)": [2.1, 2.21], "C2–Mo(s)": [2.62], "C4–Mo(s)": [2.12, 2.25, 2.33], "C5–Mo(s)": [2.24, 2.28, 2.34], "C6–Mo(s)": [2.39], "C8–Mo(s)": [2.34], "C10–Mo(s)": [2.32, 2.57]}, "own_bonds_Å": {"O1–C2": 1.45, "C2–C4": 1.54, "C4–C5": 1.43, "C5–C6": 1.45, "C6–C8": 1.42, "C2–C10": 1.51, "C8–C10": 1.45}, "bader_charge_e": -2.03, "bader_charges_e": {"O1": -1.07, "C2": 0.49, "C4": -0.59, "C5": -0.52, "C6": -0.12, "C8": -0.13, "C10": -0.27}, "work_function_eV": {"clean": 4.84, "with_it": 4.22}, "d_band_centre_of_the_bonded_atoms_when_clean_eV": -0.21, "largest_move_of_a_slab_atom_Å": 0.34, "wavenumbers_cm-1": "144 167 206 284 321 351 380 440 470 491 545 593 609 768 790 835 866 911 942 962 980 1044 1098 1183 1227 1245 1258 1342 1374 2868 2886 3058 3070", "poses_and_their_eV_above_it_on_the_structures_mesh": [["O to 2 Mo; C to 1 Mo (×3); C to 3 Mo (×2); C to 2 Mo", 0.0], ["O to 3 Mo; C to 1 Mo (×4); C to 3 Mo (×2)", 0.02], ["O to 2 Mo; C to 3 Mo (×2); C to 2 Mo (×2); C to 1 Mo", 0.39], ["O to 2 Mo; C to 1 Mo; C to 2 Mo (×4); C to 3 Mo", 0.42]], "structure_Å": "O1 0.00 0.00 1.70; C2 -1.13 0.64 2.35; H3 -0.84 0.82 3.40; C4 -1.46 1.89 1.51; C5 -2.69 2.61 1.62; C6 -3.75 1.91 2.32; H7 -4.68 2.42 2.61; C8 -3.63 0.51 2.50; H9 -4.49 -0.06 2.87; C10 -2.40 -0.17 2.16; H11 -2.35 -1.24 2.43; Mo(s) 0.62 -1.42 0.12; Mo(s) -0.16 1.19 -0.03; Mo(s) -3.15 0.90 0.24; Mo(s) -1.21 3.64 0.13; Mo(s) -3.90 3.71 0.04; Mo(s) -2.13 -1.58 0.02"}, "run_times": ["a search for a fragment's poses with the learned potential PET-MAD (75 atoms): 641 s on 16 vCPUs (AMD EPYC).", "relaxations with a learned potential, and not DFT (75 atoms): 16 s on one shared H100.", "rev-vdW-DF2 relaxation of a slab, 5 runs (64 to 75 atoms): 29 to 131 s each on 16 vCPUs (AMD EPYC).", "rev-vdW-DF2 single point on a slab, with a search for lower electronic states, 4 runs (64 to 75 atoms): 19 to 452 s each on 16 vCPUs (AMD EPYC).", "r²SCAN+rVV10 single point on a slab, with a search for lower electronic states, 2 runs (64 to 75 atoms): 123 to 201 s each on 16 vCPUs (AMD EPYC).", "optB88-vdW single point on a slab, with a search for lower electronic states, 2 runs (64 to 75 atoms): 37 to 75 s each on 16 vCPUs (AMD EPYC).", "RPBE single point on a slab, with a search for lower electronic states, 2 runs (64 to 75 atoms): 32 to 65 s each on 16 vCPUs (AMD EPYC).", "rev-vdW-DF2 force constants of an adsorbate by finite differences in the DFT code, 2 runs (75 atoms): 566 to 728 s each on 16 vCPUs (AMD EPYC)."]}